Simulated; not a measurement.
{"formula": "Sc2FeGa8", "space_group": "P4/mmm", "property": "magnetic ground state among collinear orders", "method": {"name": "r²SCAN", "program": "dft", "known_error": "On metals of V to Ni other than oxides and halides in our tests, it told rightly whether a magnet has a net moment or is an antiferromagnet in 82 of 96, made strong magnets' net moments 14% too large on average, and gave moments to 13 of 22 that have no magnetic order. Its competing phases and elements may have used any of our builds. Put on one zero, their energies agreed within 0.13 meV per atom in nine of ten, but about one magnetic run in fifty ended in another state."}, "notes": ["The moments are spins alone, and a site's is that within a sphere whose radius is about 0.4 of its atom's shortest bond.", "r²SCAN puts the magnetic metals Cr, Fe and Co too low in energy beside many of their compounds, so one that has been made can seem unstable, most of all where that element is among its competing phases.", "Plain r²SCAN's moments in the antiferromagnetic metals that we tested were about right where the measured ones are large, but 1 to 2 μB too high where those are about 2 μB or less. Plain r²SCAN also gives moments, small or large, to many metals that have no magnetic order."], "values": {"magnetic_order": "antiferromagnetic", "kind_of_order_is_decided_in_this_method": true, "net_moment_μB_per_formula_unit": 0.0, "site_moments_μB": {"Fe": [1.87, -1.87]}}, "structure": {"cell": {"a": 4.093, "c": 10.766}, "sites": [["Sc", "2g", 0, 0, 0.3111], ["Fe", "1a", 0, 0, 0], ["Ga", "2e", 0, 0.5, 0.5], ["Ga", "2h", 0.5, 0.5, 0.3085], ["Ga", "4i", 0, 0.5, 0.1232]], "relaxed_in": "r²SCAN", "starting_structure": "a calculated one, made by putting other elements into a structure from the Materials Project or the Crystallography Open Database and relaxing it with the learned potential PET-OMat"}, "ground_state": {"method": "r²SCAN", "program": "dft", "energy_above_hull_meV_per_atom": 3}, "notes_on_the_results": {"notes": ["Spins are opposed in all of the Fe–Fe pairs at 4.09 Å and in none at 5.79 Å. The spins form alternating (111) layers, 2.8 Å apart.", "This is the lowest state found from five collinear starts. With the two compared states relaxed and with the full k-points, this state lies 159 meV per Fe below parallel spins."]}}